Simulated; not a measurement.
{"formula": "Ca4RhIr", "space_group": "C2/c", "property": "Bader charges", "method": {"name": "r²SCAN, with Bader's analysis of the density", "program": "our DFT code", "known_error": "In our tests on over 100 crystals, our DFT code's and VASP's mean charges of an element differed by 0.01 e in the median, and by about 0.3 e at most, in perchlorates, where our DFT code's match a calculation with all the electrons."}, "notes": ["A Bader charge is not an oxidation state: in a salt it's usually smaller, and in an alloy it also counts how the atoms share the space.", "Our own script averages the atoms' charges, and gives any maximum of the density on a bond between two like atoms of a non-metal or metalloid to those atoms.", "Electrons between the atoms, as in an electride, count as an atom's unless the density has a maximum there.", "The values leave out spin–orbit coupling."], "structure": {"cell": {"a": 9.063, "b": 13.144, "c": 6.295, "beta": 123.58}, "sites": [["Ca", "8f", 0.1304, 0.1795, 0.0934], ["Ca", "8f", 0.194, 0.4436, 0.2598], ["Rh", "4e", 0, 0.0047, 0.25], ["Ir", "4e", 0, 0.6374, 0.25]], "relaxed_in": "r²SCAN", "starting_structure": "a calculated one from the Alexandria database"}, "values": {"mean_charges_e": {"Ca": 1.21, "Rh": -2.02, "Ir": -2.8}, "mean_basin_volumes_Å3": {"Ca": 16.8, "Rh": 37.6, "Ir": 51.4}}, "ground_state": {"method": "r²SCAN", "program": "our DFT code", "energy_above_hull_meV_per_atom": 20, "magnetic_order": "none"}, "run_times": {"this_property": ["Our DFT code, r²SCAN single point with Bader charges (12 atoms, 320 k-points): 17 s on 16 vCPUs (AMD EPYC)."]}}